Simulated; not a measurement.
{"formula": "CrNi2Cu", "space_group": "P4/mmm", "property": "magnetic ordering temperature, exchange couplings and magnons", "method": {"name": "r²SCAN linear response, with a classical Monte Carlo", "program": "The DFT code and UppASD 6.0.2"}, "notes": ["The spins are turned slightly, with all the electrons free to relax, and the energy is mapped on E = −Σ J e·e over pairs of unit vectors, so a positive J favours parallel spins.", "The response is on a k-mesh of 1,125 points, with 92 empty bands and a smearing of 0.1 eV.", "The Curie–Weiss temperature is much rougher than an ordering temperature, and can have the wrong sign where couplings compete.", "A coupling's neighbours are the number of such pairs that an atom of its first site has, on average.", "The remaining notes are on the crystal's structure and ground state.", "r²SCAN puts the magnetic metals Cr, Fe and Co too low in energy beside many of their compounds, so one that has been made can seem unstable, most of all where that element is among its competing phases.", "r²SCAN can give a metal moments that are too large, or that the real one lacks, and can choose the wrong order."], "caution": "Some of these results are doubtful; see the notes after them.", "values": {"neel_temperature_K": 1390, "mean_field_temperature_K": 2130, "curie_weiss_temperature_K": -2430, "model_keeps_the_order": true, "magnon_bandwidth_meV": 473, "fastest_magnon_speed_km_per_s": 150, "mean_spins_with_what_they_induce_μB": {"Cr": 2.41}, "chief_couplings": [{"pair": "Cr–Cr", "distance_Å": 2.53, "neighbours": 4, "spins": "opposed", "J_meV": -130.2}, {"pair": "Cr–Cr", "distance_Å": 3.57, "neighbours": 4, "spins": "parallel", "J_meV": -13.5}, {"pair": "Cr–Cr", "distance_Å": 5.05, "neighbours": 4, "spins": "parallel", "J_meV": 4.5}, {"pair": "Cr–Cr", "distance_Å": 5.65, "neighbours": 8, "spins": "opposed", "J_meV": -3.3}, {"pair": "Cr–Cr", "distance_Å": 7.03, "neighbours": 2, "spins": "opposed", "J_meV": -6.9}, {"pair": "Cr–Cr", "distance_Å": 8.66, "neighbours": 8, "spins": "opposed", "J_meV": -4.0}]}, "structure": {"cell": {"a": 2.527, "c": 7.029}, "sites": [["Cr", "1a", 0, 0, 0], ["Ni", "2h", 0.5, 0.5, 0.2534], ["Cu", "1b", 0, 0, 0.5]], "relaxed_in": "r²SCAN", "starting_structure": "a calculated one from the Alexandria database"}, "ground_state": {"method": "r²SCAN", "program": "dft", "energy_above_hull_meV_per_atom": 23, "magnetic_order": "antiferromagnetic"}, "notes_on_the_results": {"notes": ["In this calculation it is a metal.", "All of one atom's couplings add up to: Cr +550 meV. In such a sum each counts as positive where it favours this order. The model fades them out between 7 and 14 Å, and each sum is of the faded ones, though the chief couplings are given whole. In the model, parallel spins lie 589 meV per spin above this order, with the structure held.", "In the model this order is stable against every small turn, so no spiral, canting or other order lies lower.", "The magnons are from linear spin-wave theory without anisotropy. The higher magnons would be broadened by the electrons' spin flips."]}, "run_times": {"this_property": ["r²SCAN single point (8 atoms, 243 k-points, spin-polarised, light settings): 10 s on 4 vCPUs (AMD EPYC).", "r²SCAN single point with exchange couplings (8 atoms, 1,125 k-points, spin-polarised): 19 min on 16 vCPUs (AMD EPYC).", "UppASD, classical Heisenberg Monte Carlo temperature scan with the model's ground state and spin waves (2 spins and 234 couplings per cell, supercells of some thousands of spins): 24 s on 16 vCPUs (AMD EPYC).", "Together these used 5.3 vCPU-hours."]}}